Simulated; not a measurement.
{"title": "H₂S(g) → SH* + H*, at two bonded surface atoms (bare In and bare P) on InP(111)A-2×2", "sort": "dissociative adsorption", "process": "epitaxy on InP from the vapour, or its doping, pretreatment or contamination", "equation": "H₂S(g) → SH* + H*", "surface": "InP(111)A-2×2: one In vacancy in each 2×2 unit. It is clean. The site is two bonded surface atoms (In and P), which are bare. In the equation, * marks a group on the surface.", "molecules": ["hydrogen sulfide"], "series": [{"series": "dissociative adsorption, as the face changes (reaction: H₂S(g) → SH* + H*; crystal: InP; cover of the other sites: none)", "what_changes": "the face", "here": "(111)A-2×2, at two bonded surface atoms (bare In and bare P)"}, {"series": "dissociative adsorption, as the reaction changes (crystal: InP; face: (111)A-2×2; cover of the other sites: none; at two bonded surface atoms (bare In and bare P))", "what_changes": "the reaction", "here": "H₂S(g) → SH* + H*"}, {"series": "dissociative adsorption, as the crystal changes (reaction: H₂S(g) → SH* + H*; face: (111)A-2×2; cover of the other sites: none; site: two bonded surface atoms)", "what_changes": "the crystal", "here": "InP, at two bonded surface atoms (bare In and bare P)"}], "method": {"slab": "The slab has 8 atomic layers, and was built at the bulk's r²SCAN+rVV10 lattice constants. Its lowest two layers are held, as is the underside's ending of H on three dangling bonds in four. The top's reconstruction and cover were chosen, and weren't tested against others. For this record DFT relaxed all but the 33 held atoms of the slab's 102 (In₄₅P₄₈H₉), in a periodic cell of 14.42 by 14.42 Å at 60° (1.80 nm²) that is 27.5 Å high.", "dft": "Plane-wave PAW DFT in our DFT code, with a cutoff of 510 eV (around which the plane waves fade out), a 2×2 mesh of k-points shifted from Γ by 0.5 and 0.5 of a step, Gaussian smearing of 0.02 eV and a dipole correction. Each gas is one molecule in a box, at the same cutoff. Structures were converged on r²SCAN+rVV10's own forces, to 0.03 eV/Å unless a doubt says otherwise, by our optimiser, in which a learned potential only chooses the next point. Each energy is then a single point with a search for lower electronic states, magnetic ones included. The values in HSE06-D3(BJ), rev-vdW-DF2, RPBE and ωB97M-V are such single points on r²SCAN+rVV10's structures, and not those methods' own minima or saddles. RPBE has no dispersion term, so can put a state that dispersion binds, as it does a large adsorbed molecule, far too high.", "search": "Paths were searched with the potential PET-MAD (PET-MAD-S 1.6, learned from r²SCAN without spin), with D3(BJ) added. From 2 choices of reacting atoms it relaxed 98 poses with the bonds half made, tried to climb from 16 of them to saddles, and drove the bonds from 10 other starts, and found 9 paths, repeats included. The choices were of these sorts: SH goes to the In atom and H to the P atom; SH goes to the P atom and H to the In atom. One of the lowest paths was then tried in DFT. Each saddle has a negative curvature in DFT, and was followed down on both sides. A lower path, or another reaction altogether, may exist. Any barrier between the gas and the path's start wasn't searched for in DFT.", "zero_point_terms": "They are harmonic, from the vibrations of 9 atoms at and around the reacting bonds, with all the others held. Each is for r²SCAN+rVV10's own states, and needn't suit a method whose value is between others.", "warnings": "The optimiser's points go through the program's interface for dynamics, which can warn of a trajectory's energy whenever the search jumps to an unrelated structure. A real change of electronic state at a given structure shows against its single point, and is then listed as a doubt."}, "known_errors": ["This sort of step missed our check against measurements. Against 3 measured activation energies of hydrides' and HCl's sticking on Si(001) and Ge(001), with zero-point terms added and the lowest of our mechanisms for each, r²SCAN+rVV10 was off by 0.33 eV on average (98% of their mean size), and too low in each. On the same structures the error was 0.26 eV (77%) in HSE06-D3(BJ), 0.21 eV (62%) in rev-vdW-DF2, 0.19 eV (57%) in RPBE. An apparent activation energy of sticking is only a rough measure of the saddle's energy from the gas.", "In 94 random steps of this kind, a second search with two to four times the tries found a path more than 0.1 eV lower, or one with no barrier, in 6, where barriers averaged 1.0 eV. Six slower ones hadn't ended, and neither search can find a mechanism that wasn't among its routes.", "On our structures, mostly of non-metals, VASP's single points repeated 133 of r²SCAN+rVV10's barriers to 0.008 eV on average (1% of their mean size), and 159 reaction energies to 0.012 eV (1%). A finer k-mesh moved such values by under 0.01 eV on average (under 1%), and by 0.17 eV at most.", "Energies are electronic ones, extrapolated to no smearing, with no zero-point, thermal or entropy terms and no spin–orbit coupling. They hold for this slab and coverage, and the slab's size wasn't varied for this case."], "reacting_bonds": {"site_and_mechanism": "SH goes to the In atom and H to the P atom", "bonds_to_form": ["S103–In4", "H104–P13"], "bonds_to_break": ["S103–H104"]}, "outcome": "One saddle was found on the path.", "values": [{"quantity": "barrier", "definition": "The energy of the saddle less that of the path's start.", "eV": {"r²SCAN+rVV10": 0.44, "HSE06-D3(BJ)": 0.49, "rev-vdW-DF2": 0.44, "RPBE": 0.48, "ωB97M-V": 0.76}, "agreement": "The slab's 4 methods with dispersion span 0.32 eV, or 73% of r²SCAN+rVV10's value.", "zero_point_term_to_add_eV": {"r²SCAN+rVV10": -0.09}}, {"quantity": "saddle's energy from the gas", "definition": "The energy of the saddle less that of the reactants apart. It's negative where the saddle lies below the gas's level.", "eV": {"r²SCAN+rVV10": -0.01, "HSE06-D3(BJ)": 0.01, "rev-vdW-DF2": 0.08, "RPBE": 0.43, "ωB97M-V": 0.32}, "agreement": "The slab's 4 methods with dispersion lie on both sides of zero, and span 0.33 eV.", "zero_point_term_to_add_eV": {"r²SCAN+rVV10": -0.03}}, {"quantity": "reverse barrier", "definition": "The energy of the saddle less that of the path's end.", "eV": {"r²SCAN+rVV10": 1.01, "HSE06-D3(BJ)": 1.09, "rev-vdW-DF2": 0.9, "RPBE": 1.03, "ωB97M-V": 1.34}, "agreement": "The slab's 4 methods with dispersion span 0.44 eV, or 44% of r²SCAN+rVV10's value.", "zero_point_term_to_add_eV": {"r²SCAN+rVV10": -0.08}}, {"quantity": "adsorption energy", "definition": "The energy of the path's start less that of the reactants apart. It's negative where the gas binds, before it reacts. Only places near the reacting sites were searched.", "eV": {"r²SCAN+rVV10": -0.45, "HSE06-D3(BJ)": -0.49, "rev-vdW-DF2": -0.37, "RPBE": -0.05, "ωB97M-V": -0.43}, "agreement": "The slab's 4 methods with dispersion agree on the sign, and span 0.12 eV, or 27% of r²SCAN+rVV10's value. RPBE, without dispersion, has the same sign as r²SCAN+rVV10.", "zero_point_term_to_add_eV": {"r²SCAN+rVV10": 0.06}}, {"quantity": "reaction energy", "definition": "The energy of the path's end less that of the reactants apart. It's negative where the step releases energy. The product is the minimum in which this path ends, and may not be the lowest.", "eV": {"r²SCAN+rVV10": -1.02, "HSE06-D3(BJ)": -1.08, "rev-vdW-DF2": -0.83, "RPBE": -0.6, "ωB97M-V": -1.01}, "agreement": "The slab's 4 methods with dispersion agree on the sign, and span 0.25 eV, or 25% of r²SCAN+rVV10's value. RPBE, without dispersion, has the same sign as r²SCAN+rVV10.", "zero_point_term_to_add_eV": {"r²SCAN+rVV10": 0.05}}], "rate_constants": {"about": "log₁₀ of rates in s⁻¹ over one saddle at one site, by harmonic transition-state theory. Each takes its method's energies, and r²SCAN+rVV10's quantum vibrations of the atoms that the zero-point terms cover, with those under 50 cm⁻¹ raised to that. The spread is that of the methods with dispersion. It isn't the whole error, since tunnelling, other paths, anharmonic motion and the other atoms' entropy are left out. None is given where a barrier is too low for the theory, or from a molecule that the method binds by under 3kT. They haven't been checked against measurements, and aren't rates of growth or etching.", "tables": [{"of": "From the gas over the saddle. It's for a free site and an ideal gas at 1 Torr, and holds while adsorbed molecules mostly desorb again. None is given where they would mostly fill the site.", "rates": [{"celsius": 400, "log10_per_second": {"r²SCAN+rVV10": 2.7, "HSE06-D3(BJ)": 2.6, "rev-vdW-DF2": 2.1, "RPBE": -0.6, "ωB97M-V": 0.2}, "spread_in_decades": 2.5}, {"celsius": 550, "log10_per_second": {"r²SCAN+rVV10": 2.7, "HSE06-D3(BJ)": 2.6, "rev-vdW-DF2": 2.2, "RPBE": 0.1, "ωB97M-V": 0.7}, "spread_in_decades": 2.0}, {"celsius": 700, "log10_per_second": {"r²SCAN+rVV10": 2.8, "HSE06-D3(BJ)": 2.7, "rev-vdW-DF2": 2.4, "RPBE": 0.5, "ωB97M-V": 1.1}, "spread_in_decades": 1.7}]}, {"of": "From the path's start over the saddle. The molecule can desorb instead, so this doesn't rank gases by how readily they react.", "rates": [{"celsius": 400, "log10_per_second": {"r²SCAN+rVV10": 9.2, "HSE06-D3(BJ)": 8.8, "rev-vdW-DF2": 9.2, "RPBE": null, "ωB97M-V": 6.9}, "spread_in_decades": 2.3}, {"celsius": 550, "log10_per_second": {"r²SCAN+rVV10": 9.7, "HSE06-D3(BJ)": 9.4, "rev-vdW-DF2": 9.7, "RPBE": null, "ωB97M-V": 7.8}, "spread_in_decades": 1.9}, {"celsius": 700, "log10_per_second": {"r²SCAN+rVV10": 10.0, "HSE06-D3(BJ)": 9.8, "rev-vdW-DF2": 10.0, "RPBE": null, "ωB97M-V": 8.4}, "spread_in_decades": 1.6}]}, {"of": "Backwards from the path's end over the saddle.", "rates": [{"celsius": 400, "log10_per_second": {"r²SCAN+rVV10": 5.5, "HSE06-D3(BJ)": 4.9, "rev-vdW-DF2": 6.3, "RPBE": 5.3, "ωB97M-V": 3.0}, "spread_in_decades": 3.3}, {"celsius": 550, "log10_per_second": {"r²SCAN+rVV10": 6.8, "HSE06-D3(BJ)": 6.3, "rev-vdW-DF2": 7.4, "RPBE": 6.7, "ωB97M-V": 4.8}, "spread_in_decades": 2.6}, {"celsius": 700, "log10_per_second": {"r²SCAN+rVV10": 7.7, "HSE06-D3(BJ)": 7.3, "rev-vdW-DF2": 8.2, "RPBE": 7.6, "ωB97M-V": 6.0}, "spread_in_decades": 2.2}]}]}, "states": {"about": "All of these are r²SCAN+rVV10's, unless a key names another method. An atom's number is its place in the cell, and a bonded neighbour is any atom within about 1.3 times the sum of the covalent radii, which at a saddle can be a mere contact. Energies count from the surface before the step, with any arriving gas far away. An imaginary wavenumber is from DFT's curvature along a direction that the optimiser's model gave, so its size is a lower limit. Stiff vibrations are the harmonic ones above 1300 cm⁻¹, of the atoms around the reacting bonds alone. A slab's gap and edges are those of the whole thin slab at its k-points, surface states and underside included, so they aren't the material's own. Those points omit Γ, so they can overstate even the slab's gap, and serve only to compare states. Where a molecule has no bound empty level, its LUMO is a state of its box. The dipole is the whole cell's, and is positive where its positive end is on top.", "in_order": [{"state": "the surface before the step", "is": "a minimum", "bonded_neighbours_Å": {"In4": "P13 2.50, P17 2.50, P14 2.59", "P13": "In4 2.50, In3 2.50, In25 2.60"}, "bader_charges_e": {"In4": 0.82, "P13": -0.75}, "gap_eV": {"r²SCAN+rVV10": 1.49, "HSE06-D3(BJ)": 1.88}, "band_edges_from_the_vacuum_eV": {"r²SCAN+rVV10": {"highest_filled": -4.51, "lowest_empty": -3.01}, "HSE06-D3(BJ)": {"highest_filled": -4.69, "lowest_empty": -2.81}}, "dipole_e_Å": 0.15}, {"state": "the arriving gas", "is": "a molecule of H₂S", "lengths_Å": {"S103–H104": 1.34}, "stiff_vibrations_per_cm": [2704, 2718], "bonded_neighbours_Å": {"S103": "H104 1.34, H105 1.34", "H104": "S103 1.34"}, "bader_charges_e": {"S103": 0.05, "H104": -0.03}, "homo_lumo_gap_eV": {"r²SCAN+rVV10": 6.17, "HSE06-D3(BJ)": 6.45}}, {"state": "the path's start", "is": "a minimum", "energy_eV": -0.45, "lengths_Å": {"S103–In4": 2.9, "H104–P13": 3.29, "S103–H104": 1.35}, "stiff_vibrations_per_cm": [2660, 2680], "bonded_neighbours_Å": {"In4": "P17 2.51, P13 2.52, P14 2.61, S103 2.90", "P13": "In3 2.49, In4 2.52, In25 2.58", "S103": "H105 1.35, H104 1.35, In4 2.90", "H104": "S103 1.35"}, "bader_charges_e": {"In4": 0.88, "P13": -0.79, "S103": 0.04, "H104": 0.03, "sum over the atoms from the gas": 0.07}, "gap_eV": {"r²SCAN+rVV10": 1.5, "HSE06-D3(BJ)": 1.88}, "dipole_e_Å": 0.44}, {"state": "the saddle", "is": "a saddle", "energy_eV": -0.01, "lengths_Å": {"S103–In4": 2.66, "H104–P13": 1.65, "S103–H104": 1.77}, "angles_deg": {"H104–S103–In4": 67, "S103–H104–P13": 142}, "imaginary_wavenumber_per_cm": 738, "stiff_vibrations_per_cm": [2677], "bonded_neighbours_Å": {"In4": "P17 2.51, P13 2.56, P14 2.60, S103 2.66", "P13": "H104 1.65, In3 2.50, In4 2.56, In25 2.57", "S103": "H105 1.34, In4 2.66", "H104": "P13 1.65"}, "bader_charges_e": {"In4": 0.96, "P13": -0.74, "S103": -0.34, "H104": 0.12, "sum over the atoms from the gas": -0.27}, "gap_eV": {"r²SCAN+rVV10": 1.51, "HSE06-D3(BJ)": 1.91}, "dipole_e_Å": -0.01}, {"state": "the path's end", "is": "a minimum", "energy_eV": -1.02, "lengths_Å": {"S103–In4": 2.45, "H104–P13": 1.42, "S103–H104": 4.21}, "stiff_vibrations_per_cm": [2369, 2682], "bonded_neighbours_Å": {"In4": "S103 2.45, P17 2.53, P14 2.60, P13 2.60", "P13": "H104 1.42, In3 2.51, In25 2.57, In4 2.60", "S103": "H105 1.34, In4 2.45", "H104": "P13 1.42"}, "bader_charges_e": {"In4": 1.05, "P13": -0.16, "S103": -0.47, "H104": -0.45, "sum over the atoms from the gas": -0.97}, "gap_eV": {"r²SCAN+rVV10": 1.5, "HSE06-D3(BJ)": 1.9}, "dipole_e_Å": -0.27}]}, "structures": {"about": "Positions in Å of the reacting groups and the atoms that hold them, with the vacuum along +z. The slab is periodic in its plane, so two bonded atoms may be printed a cell apart. The minima and saddles are r²SCAN+rVV10's.", "the path's start": "In3 13.13 2.24 17.77; In4 9.78 4.17 17.91; P13 10.67 1.82 17.70; P14 7.20 4.16 17.60; P17 10.67 6.51 17.72; In25 10.79 2.05 15.13; S103 9.33 3.90 20.76; H104 9.16 2.58 20.52; H105 10.61 3.71 21.12", "the saddle": "In3 13.24 2.25 17.80; In4 9.74 4.28 18.10; P13 10.77 2.00 17.58; P14 7.20 4.19 17.59; P17 10.69 6.59 17.77; In25 10.77 2.01 15.01; S103 9.46 2.96 20.39; H104 10.05 1.93 19.07; H105 10.73 3.12 20.80", "the path's end": "In3 13.34 2.20 17.84; In4 9.64 4.35 18.44; P13 10.84 2.21 17.55; P14 7.19 4.17 17.61; P17 10.67 6.55 17.72; In25 10.79 2.07 14.99; S103 9.72 4.05 20.87; H104 10.35 0.98 18.06; H105 9.82 5.38 21.07"}, "run_times": ["relaxations with the learned potential PET-MAD and D3(BJ) (102 atoms): 43 s on 8 vCPUs (AMD EPYC).", "search for the step's paths with the learned potential PET-MAD and D3(BJ) (105 atoms): 1,687 s on 16 vCPUs (Intel Xeon).", "r²SCAN+rVV10 relaxation in our DFT code, with the learned potential PET-MAD choosing the steps, 2 runs (102 to 105 atoms): 113 to 142 s each on 16 vCPUs (Intel Xeon).", "r²SCAN+rVV10 single point in our DFT code, with a search for lower electronic states, 5 runs (102 to 105 atoms): 179 to 556 s each on 16 vCPUs (AMD EPYC, Intel Xeon).", "r²SCAN+rVV10 relaxation of a molecule in our DFT code, with the learned potential PET-MAD choosing the steps (3 atoms): 16 s on 8 vCPUs (AMD EPYC).", "r²SCAN+rVV10 single point of a molecule in our DFT code, with a search for lower electronic states (3 atoms): 17 s on 8 vCPUs (AMD EPYC).", "r²SCAN+rVV10 search for saddles and their ends in our DFT code, with the learned potential PET-MAD choosing the steps (105 atoms): 876 s on 16 vCPUs (AMD EPYC).", "rev-vdW-DF2 single point of a molecule in our DFT code, with a search for lower electronic states (3 atoms): 11 s on 8 vCPUs (AMD EPYC).", "RPBE single point of a molecule in our DFT code, with a search for lower electronic states (3 atoms): 8 s on 8 vCPUs (AMD EPYC).", "HSE06-D3(BJ) single point of a molecule in our DFT code, with a search for lower electronic states (3 atoms): 14 s on 8 vCPUs (AMD EPYC).", "ωB97M-V single point of a molecule in our DFT code, with a search for lower electronic states (3 atoms): 28 s on 8 vCPUs (AMD EPYC).", "rev-vdW-DF2 single point in our DFT code, with a search for lower electronic states (102 atoms): 225 s on 16 vCPUs (Intel Xeon).", "RPBE single point in our DFT code, with a search for lower electronic states (102 atoms): 191 s on 16 vCPUs (Intel Xeon).", "HSE06-D3(BJ) single point in our DFT code, with a search for lower electronic states (102 atoms): 28 s on one H100.", "ωB97M-V single point in our DFT code, with a search for lower electronic states (102 atoms): 95 s on one H100.", "rev-vdW-DF2 single points on 3 structures in our DFT code, with a search for lower electronic states (105 atoms): 1,219 s on 16 vCPUs (Intel Xeon).", "RPBE single points on 3 structures in our DFT code, with a search for lower electronic states (105 atoms): 1,171 s on 16 vCPUs (Intel Xeon).", "HSE06-D3(BJ) single points on 3 structures in our DFT code, with a search for lower electronic states (105 atoms): 89 s on one H100.", "ωB97M-V single points on 3 structures in our DFT code, with a search for lower electronic states (105 atoms): 286 s on one H100.", "r²SCAN+rVV10 force constants by finite differences in our DFT code, 4 runs (102 to 105 atoms): 736 to 2,216 s each on 16 vCPUs (AMD EPYC, Intel Xeon, Intel Xeon 6975P-C).", "r²SCAN+rVV10 force constants by finite differences in our DFT code (3 atoms): 31 s on 8 vCPUs (AMD EPYC)."]}